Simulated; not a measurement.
{"material": "Fm-3m ScSe(100) on Cmcm ScSi(001)", "family": "joints between two conductors", "design": {"substrate": "ScSi", "film": "ScSe", "fit": 1}, "method": "One abrupt interface between two stoichiometric slabs in vacuum, at 0 K, with the film strained to the substrate. Indices are on the axes of each space group's standard setting. Each crystal was relaxed beforehand in r²SCAN+rVV10 in VASP. The learned potential PET-MAD ranked its faces and endings, and with D3 chose the arrangement, and but for magnetic metals and some other magnets set the film's thinning and inner displacements and each slab's far face, which DFT holds as they are. r²SCAN+rVV10 in our DFT code (PAW, 480 eV, dipole correction) relaxed up to 6 Å on each side of the interface, and the same atoms of each slab alone, for up to three pairs of endings. The values are those of the pair with the highest work of separation less the cost of its two cuts, which is the potential's less what the bare slabs gain in DFT.", "check_against_measurements": {"summary": "The works were compared with published values for 30 pairs. The 6 pairs of solid elements, whose values rest on estimated surface energies, were 0.27 J/m² off (root mean square), but the 24 of a metal on a carbide, nitride or boride, mostly measured as liquid drops and then raised by 28% (the median by which the solid metals' calculated surface energies exceed their liquids' measured surface tensions), were 1.3 J/m² too high on average, and their differences hardly beat predicting none (1.15 against 1.26 J/m²). The work functions of 41 faces, nearly all of elements, were 0.31 eV off, and 0.11 eV too low on average. Works between other compounds, and the distance, are unchecked. About a fifth of the library was added after this comparison: most of its magnets, ordered alloys and semimetals, every crystal of over 24 atoms, and those with Pr, Nd or a noble gas.", "properties": {"work of separation": {"bar": "missed, with an error in a change of 1.18 J/m², against a bar of 0.45 and 1.44 for predicting no change", "least_change_taken_as_resolved": "1.45 J/m²"}, "contact potential": {"bar": "missed, with an error in a change of 0.41 eV, against a bar of 0.30 and 0.82 for predicting no change", "least_change_taken_as_resolved": "0.45 eV"}}}, "warnings": ["Nothing tests how far the two crystals would react in time, or whether this interface could be grown. Other faces, endings or oxygen contents can give very different values."], "substrate": {"formula": "ScSi", "space_group": "Cmcm", "lattice_lengths_A": [3.986, 9.885, 3.663], "face": "(001)", "cells_in_the_ending": 1, "outer_planes_before_relaxing": "ScSi, ScSi at 1.8 Å", "on_the_relaxed_bare_face": "each element's outermost atom lies at a depth of 0.0 Å for Si and 0.1 Å for Sc", "bare_work_function_eV": 3.73}, "film": {"formula": "ScSe", "space_group": "Fm-3m", "lattice_lengths_A": [5.454, 5.454, 5.454], "face": "(100)", "cells_in_the_ending": 1, "outer_planes_before_relaxing": "ScSe, ScSe at 2.7 Å", "on_the_relaxed_bare_face": "each element's outermost atom lies at a depth of 0.0 Å for Se and 0.4 Å for Sc", "note": "The lattice lengths are the unstrained crystal's, and the bare levels the strained film's.", "bare_work_function_eV": 3.02}, "fit": "4 cells of ScSe(100) on 3 of ScSi(001), with [001] along [1-10], in 59.1 Å² and 82 atoms; the film is strained by +4.2% and −4.6% in the plane and +0.3% along its normal", "values": {"work_of_separation_J_per_m2": 1.41, "shortest_distance_across_A": 2.65, "contact_potential_eV": -0.71}, "standard_errors": {}, "definitions": {"work_of_separation_J_per_m2": "The energy to part the interface into two relaxed slabs, with the film still strained.", "shortest_distance_across_A": "The shortest distance between an atom of the substrate and one of the film.", "contact_potential_eV": "The film's work function less the substrate's, on the bare faces that join."}, "search": ["the learned potential PET-MAD, with D3's dispersion, relaxed 32 placings, and has a work of separation of 1.54 J/m² for this one", "ScSi ends, before relaxing and in one cell of its face, in ScSi, ScSi at 1.8 Å", "ScSe ends, before relaxing and in one cell of its face, in ScSe, ScSe at 2.7 Å"], "other_endings": [], "bonding": "shortest distance across 2.65 Å (Sc–Si, the film's atom first); contacts within 1.17 times their covalent radii and 0.7 Å of both atoms' shortest: Sc–Si 8.5 per nm² at 2.65–3.10 Å, Se–Sc 5.1 per nm² at 2.71–2.91 Å, Sc–Sc 10.2 per nm² at 3.16–3.46 Å", "structure": {"cell_A": [[-1.993, 4.942, 0.0], [-9.965, -4.942, 0.0], [0.0, 0.0, 38.4]], "symbols": "Sc Si Sc Si Sc Si Sc Si Sc Si Sc Si Sc Si Sc Si Sc Si Sc Si Sc Si Sc Si Sc Si Sc Si Sc Si Sc Si Sc Si Sc Si Sc Si Sc Si Sc Si Sc Se Sc Se Sc Se Sc Se Sc Se Sc Se Sc Se Sc Se Sc Se Sc Se Sc Se Sc Se Sc Se Sc Se Sc Se Sc Se Sc Se Sc Se Sc Se Sc Se", "substrate_atoms": 42, "positions_from_the_learned_potential_A": [[-3.99, -1.36, 6.99], [-5.98, 0.59, 6.87], [-3.99, 1.36, 8.75], [-1.99, -0.8, 8.78], [-3.99, -1.41, 10.61], [-5.98, 0.77, 10.61], [-3.99, 1.38, 12.43], [-1.99, -0.8, 12.43], [-4.01, -1.4, 14.24], [-6.0, 0.78, 14.25], [-3.97, 1.36, 16.06], [-1.99, -0.85, 16.03], [-3.99, -1.36, 17.84], [-6.01, 0.82, 17.87], [-1.99, 3.58, 6.99], [-1.99, 0.59, 6.87], [-9.96, -3.59, 8.75], [-9.96, -0.8, 8.78], [-1.99, 3.53, 10.61], [-1.99, 0.77, 10.61], [-9.96, -3.57, 12.43], [-9.96, -0.8, 12.43], [-1.98, 3.52, 14.23], [-1.99, 0.77, 14.23], [-9.95, -3.61, 16.08], [-9.94, -0.85, 16.04], [-2.02, 3.43, 17.81], [-1.97, 0.58, 17.88], [-7.97, -1.36, 6.99], [-9.96, 0.59, 6.87], [-7.97, 1.36, 8.75], [-5.98, -0.8, 8.78], [-7.97, -1.41, 10.61], [-9.97, 0.77, 10.61], [-7.97, 1.38, 12.43], [-5.98, -0.8, 12.43], [-7.96, -1.42, 14.24], [-9.96, 0.76, 14.25], [-8.02, 1.39, 16.12], [-6.0, -0.8, 16.08], [-7.99, -1.37, 17.87], [-10.03, 0.52, 17.99], [-9.94, -1.34, 31.16], [-8.94, -3.81, 31.53], [-8.94, -3.82, 28.75], [-9.94, -1.34, 28.6], [-9.93, -1.33, 25.94], [-8.94, -3.8, 25.94], [-8.94, -3.71, 23.28], [-9.99, -1.27, 23.25], [-10.0, -1.08, 20.54], [-8.99, -3.6, 20.65], [-4.96, 1.13, 31.16], [-3.96, -1.34, 31.53], [-3.96, -1.34, 28.75], [-4.96, 1.13, 28.6], [-4.95, 1.14, 25.94], [-3.95, -1.33, 25.94], [-3.93, -1.34, 23.25], [-4.97, 1.11, 23.14], [-4.78, 1.11, 20.19], [-3.97, -1.43, 20.55], [-1.47, -0.11, 31.16], [-2.46, 2.36, 31.53], [-2.46, 2.36, 28.75], [-1.47, -0.11, 28.6], [-1.46, -0.1, 25.94], [-2.46, 2.37, 25.94], [-2.51, 2.41, 23.2], [-1.48, -0.05, 23.23], [-1.53, 0.0, 20.5], [-2.42, 2.55, 20.46], [-6.45, -2.58, 31.16], [-7.45, -0.11, 31.53], [-7.45, -0.11, 28.75], [-6.45, -2.58, 28.6], [-6.45, -2.57, 25.94], [-7.44, -0.1, 25.94], [-7.46, -0.21, 23.24], [-6.4, -2.64, 23.21], [-8.13, 1.73, 19.62], [-7.34, -0.58, 20.56]], "relaxed_positions_A": [[-3.99, -1.36, 6.99], [-5.98, 0.59, 6.87], [-3.99, 1.36, 8.75], [-1.99, -0.8, 8.78], [-3.99, -1.41, 10.61], [-5.98, 0.77, 10.61], [-3.99, 1.38, 12.43], [-1.99, -0.8, 12.43], [-4.0, -1.37, 14.26], [-5.99, 0.79, 14.26], [-3.97, 1.36, 16.09], [-1.98, -0.83, 16.08], [-3.98, -1.31, 17.9], [-5.99, 0.85, 17.91], [-1.99, 3.58, 6.99], [-1.99, 0.59, 6.87], [-9.96, -3.59, 8.75], [-9.96, -0.8, 8.78], [-1.99, 3.53, 10.61], [-1.99, 0.77, 10.61], [-9.96, -3.57, 12.43], [-9.96, -0.8, 12.43], [-1.98, 3.55, 14.25], [-1.98, 0.79, 14.25], [-9.96, -3.61, 16.12], [-9.95, -0.84, 16.09], [-2.02, 3.46, 17.88], [-1.95, 0.61, 17.94], [-7.97, -1.36, 6.99], [-9.96, 0.59, 6.87], [-7.97, 1.36, 8.75], [-5.98, -0.8, 8.78], [-7.97, -1.41, 10.61], [-9.97, 0.77, 10.61], [-7.97, 1.38, 12.43], [-5.98, -0.8, 12.43], [-7.96, -1.38, 14.28], [-9.96, 0.79, 14.27], [-8.02, 1.4, 16.18], [-5.99, -0.77, 16.12], [-7.98, -1.32, 17.9], [-10.02, 0.54, 18.03], [-9.94, -1.37, 31.28], [-8.94, -3.84, 31.64], [-8.94, -3.84, 28.86], [-9.94, -1.37, 28.71], [-9.93, -1.36, 26.06], [-8.93, -3.83, 26.06], [-8.94, -3.78, 23.34], [-9.96, -1.32, 23.37], [-9.99, -1.1, 20.66], [-8.98, -3.63, 20.72], [-4.95, 1.1, 31.28], [-3.96, -1.37, 31.64], [-3.96, -1.37, 28.86], [-4.95, 1.1, 28.71], [-4.95, 1.11, 26.06], [-3.95, -1.36, 26.06], [-3.93, -1.38, 23.3], [-4.94, 1.09, 23.24], [-4.77, 1.1, 20.24], [-3.97, -1.45, 20.61], [-1.47, -0.13, 31.28], [-2.46, 2.34, 31.64], [-2.46, 2.34, 28.86], [-1.47, -0.13, 28.71], [-1.46, -0.12, 26.06], [-2.46, 2.35, 26.06], [-2.45, 2.42, 23.25], [-1.48, -0.07, 23.33], [-1.54, 0.0, 20.57], [-2.42, 2.55, 20.53], [-6.45, -2.6, 31.28], [-7.44, -0.13, 31.64], [-7.44, -0.13, 28.86], [-6.45, -2.61, 28.71], [-6.44, -2.6, 26.06], [-7.44, -0.12, 26.06], [-7.46, -0.2, 23.32], [-6.41, -2.65, 23.32], [-8.1, 1.73, 19.62], [-7.32, -0.58, 20.64]], "largest_force_eV_per_A": 0.022}, "run_times": ["structure search with the learned potential PET-MAD and D3 (82 atoms): 177 s on 16 vCPUs (AMD EPYC).", "r²SCAN+rVV10 relaxation of a slab in our DFT code, 3 runs (40 to 82 atoms): 85 to 281 s each on 16 vCPUs (Intel Xeon).", "r²SCAN+rVV10 single point of a slab in our DFT code, 3 runs (40 to 82 atoms): 82 to 275 s each on 16 vCPUs (Intel Xeon)."]}